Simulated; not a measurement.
{"formula": "Sr6Ir(CN2)2N3", "space_group": "P2_12_12", "property": "Mössbauer parameters", "of": {"nucleus": "193Ir"}, "method": {"name": "r²SCAN", "program": "dft", "known_error": "These runs use the DFT code's usual PAW data, as the ground state did."}, "notes": ["The hyperfine field rests on the calculated magnetic order, leaves out its orbital and dipolar parts, which can be as large, and isn't given as a value. It has hardly been tested at this nucleus, and may be several times off.", "Spin–orbit coupling is left out, which can move the gradients at and beside Ir. In our tests it moved some heavy elements' by next to nothing, and Bi's in Bi₂Se₃ by over half.", "The gradients are those of the magnetic state, whose order, uneven filling of the orbitals or slight distortion can give a site a gradient or an asymmetry that the structure's symmetry forbids.", "The gradient at Ir depends on how its open d shell is filled, which spin–orbit coupling, left out here, can change. In our tests on four salts of Fe with nearly degenerate d orbitals, the splittings were mostly 1.6 to 3 times too large.", "The remaining notes are on the crystal's structure and ground state.", "With spin–orbit coupling a gap in r²SCAN is usually too narrow, so it needn't be nearer the real one than the gap without.", "The magnetic orders were compared without spin–orbit coupling, which is strong on Ir, and can change which is lowest.", "r²SCAN can choose the wrong magnetic order, or give one to a crystal that really has none."], "caution": "The crystal's structure or ground state is in some doubt; see the notes after the results.", "values": {"sites": {"Ir": {"isomer_shift_mm_per_s": 2.03, "quadrupole_splitting_mm_per_s": -10.19, "Vzz_1e21_V_per_m2": -65.9, "asymmetry": 0.12, "Vzz_axis": "towards a neighbouring N", "contact_hyperfine_field_T": null}}}, "structure": {"cell": {"a": 9.947, "b": 14.644, "c": 3.866}, "sites": [["Sr", "4c", 0.0698, 0.3898, 0.4423], ["Sr", "4c", 0.0938, 0.836, 0.9918], ["Sr", "4c", 0.2444, 0.5591, 0.9437], ["Ir", "2a", 0, 0, 0.5196], ["C", "4c", 0.2287, 0.2212, 0.6825], ["N", "2b", 0, 0.5, 0.9366], ["N", "4c", 0.1348, 0.2483, 0.8619], ["N", "4c", 0.1691, 0.6948, 0.4689], ["N", "4c", 0.1772, 0.9444, 0.5266]], "relaxed_in": "r²SCAN", "starting_structure": "a guess, made by putting other elements into another crystal's structure, and relaxing or resizing it with learned potentials"}, "ground_state": {"method": "r²SCAN", "program": "dft", "energy_above_hull_meV_per_atom": 0, "magnetic_order": "antiferromagnetic"}, "notes_on_the_results": {"notes": ["The parameters are for atoms at rest. Velocities are for the γ ray of 73 keV. The splitting has the sign of eQVzz, for the ground level's tabulated quadrupole moment Q of +751 mb (Stone, IAEA, INDC(NDS)-0833, 2021).", "At Ir the calculation gives a contact hyperfine field of size 34.4 T.", "By Löwdin's projections in the DFT code, Ir's d orbitals hold 7.73 electrons, and dxy + dx²−y² − (dxz + dyz)/2 − dz² is +0.96, with z along the axis of Vzz. These counts move charge from anions to cations, so they compare only between sites with like neighbours, and to about 0.03 electron. A positive imbalance makes Vzz more positive, but uneven p orbitals, which aren't counted, often outweigh it.", "The isomer shift is against Ir metal, from the density at the nucleus by a straight line that is fitted to the measured shifts of 7 sites. So few sites make the known error itself unsure, and five of them are complex ions, which we calculated in salts of our own choice.", "The remaining notes are on the crystal's structure and ground state.", "The ground state's band edges weren't searched for again with spin–orbit coupling, so its gap with that may be too wide.", "Without a U, the gap in r²SCAN of a compound with moments on an open d shell can be several times too narrow."]}, "run_times": {"this_property": ["r²SCAN single point with electric field gradients (64 atoms, 36 k-points, spin-polarised): 82 s on 16 vCPUs (Intel Xeon).", "r²SCAN single point (64 atoms, 36 k-points, spin-polarised): 2.2 min on 16 vCPUs (AMD EPYC).", "Together these used 57 vCPU-minutes."]}}